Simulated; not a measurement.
{"formula": "SrF2", "space_group": "Fm-3m", "property": "the bulk modulus, at the volume where the RPA's energy is least", "method": {"name": "the RPA on the bulk modulus, starting from the crystal as relaxed in r²SCAN", "program": "VASP 6.6.1; our DFT code", "by_quantity": ["bulk modulus: RPA"], "in_general": "Exact exchange plus correlation in the random-phase approximation (RPA), on r²SCAN's orbitals, at five volumes, without vibrations. The ground state's own method gives the curve's shape. Against measurements listed by Goldzak et al. (2022) and Levämäki et al. (2014), it missed on average by 2% for seven simple insulators, 4% for ten nonmagnetic transition metals and 7% for five soft metals. r²SCAN missed by 3, 8 and 6%. VASP gives the exchange and correlation energies, or our DFT code for a soft metal, and in a check the other repeats them. Our own scripts choose the cells, combine and extrapolate the runs, and fit the curve.", "caveats": ["The error is judged from the energies' scatter and their changes with the settings, and from the error of the volume, on which a modulus depends steeply. It leaves out the RPA's own error."]}, "notes": ["VASP calculated the energy by the RPA, with exact exchange, on r²SCAN's orbitals, at 13.25, 14.64, 16.18, 17.88 and 19.76 Å³ per atom.", "The error is judged from the energies' scatter and their changes with the settings, and from the error of the volume, on which a modulus depends steeply. It leaves out the RPA's own error. The calculations went as far as 125 k-points."], "structure": {"cell": {"a": 5.791}, "sites": [["Sr", "4a", 0, 0, 0], ["F", "8c", 0.25, 0.25, 0.25]], "relaxed_in": "r²SCAN", "starting_structure": "a measured one from the Crystallography Open Database"}, "values": {"bulk_modulus_by_the_RPA_in_GPa": 74}, "notes_on_the_results": {"notes": ["Bulk modulus by the RPA: 74 ± 6 GPa, at zero pressure and without vibrations. That is at 16.09 Å³ per atom, where its energy is least.", "From the same cells r²SCAN gives 74 GPa, at its own 16.18 Å³ per atom.", "At those volumes the RPA's energy lies 166, 36, 0, 38 and 131 meV per atom above the lowest of them, and r²SCAN's figures are 179, 41, 0, 34 and 126.", "r²SCAN's curve is scaled and tilted to fit the RPA's energies, which scatter about it by 0.4 meV per atom. The symmetry is kept, so nothing here tests whether the crystal is stable."], "on_the_method": {"uncertainty_of_the_calculation": {"bulk modulus": "5.6 GPa"}}}, "run_times": {"this_calculation": ["Our DFT code, r²SCAN relaxation in a fixed cell, 5 runs (3 atoms, 9×9×9 k-mesh, 1 step): 2 s each on 4 vCPUs, summing to 10 s."]}}